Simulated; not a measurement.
{"formula": "Y3ReO7", "space_group": "C222_1", "property": "lattice thermal conductivity", "of": {"temperature_K": 300}, "method": {"name": "the phonons' Boltzmann equation by relaxation times, with three-phonon and isotope scattering but none by spins, and wave-like tunnelling between branches, on forces from r²SCAN", "program": "The DFT code and phono3py 4.13, with our own scripts for the force constants", "known_error": "In our tests near 300 K, some in PBEsol, crystals that were too anharmonic for this method or had imaginary modes came out at 0.3 to 4 times the measured value."}, "notes": ["The crystal is taken as perfectly ordered, and any mixing of its elements on one kind of site, as in a solid solution, would usually lower the conductivity, and greatly if their masses differ widely.", "The forces are those of the antiferromagnetic state that was calculated, at 0 K. Heat that the spins carry is left out, and so is their scattering of phonons. That scattering would lower the lattice's part, above all where the spins are disordered. In our test at 300 K, MnF₂, MnO and MnTe, and NiO and Fe₂O₃ with a U, came out at 0.7 to 1.4 times their measured conductivities, but Cr₂O₃ at 3.4 times.", "An element's sites are numbered in the order in which the structure lists them.", "Wavevectors q are in the reciprocal axes of the conventional cell. After ≡ comes the shortest equivalent one.", "The values leave out spin–orbit coupling.", "The remaining notes are on the crystal's structure and ground state.", "The magnetic orders were compared without spin–orbit coupling, which is strong on Re, and can change which is lowest.", "r²SCAN can choose the wrong magnetic order, or give one to a crystal that really has none."], "caution": "Some of these results are doubtful; see the notes after them.", "values": {"conductivity_W_per_m_K": null}, "structure": {"cell": {"a": 7.478, "b": 10.467, "c": 7.395}, "sites": [["Y", "4a", 0.0379, 0, 0], ["Y", "8c", 0.2321, 0.2676, 0.7569], ["Re", "4a", 0.502, 0, 0], ["O", "4b", 0, 0.13, 0.25], ["O", "4b", 0, 0.5727, 0.25], ["O", "4b", 0, 0.8631, 0.25], ["O", "8c", 0.1748, 0.3705, 0.038], ["O", "8c", 0.2029, 0.378, 0.4762]], "relaxed_in": "r²SCAN", "starting_structure": "a calculated one from the Materials Cloud three-dimensional crystals database, as copied in the data set Massive Atomic Diversity"}, "ground_state": {"method": "r²SCAN", "program": "dft", "energy_above_hull_meV_per_atom": 24, "magnetic_order": "antiferromagnetic"}, "notes_on_the_results": {"notes": ["The conductivity isn't settled, since the fitted force constants give imaginary phonons, among them one of 10i cm⁻¹ at the zone-boundary point q = (1, 0, 0) ≡ (0, 1, 0) (in the Brillouin zone of C222_1), with 59% of its kinetic energy on O (42% on O4) and 40% on Y (27% on Y2 and 13% on Y1), which may be the fit's error or a real instability.", "With the imaginary modes simply left out, phono3py gives 3.7 W/(m K) at 300 K, as a mean over directions, with principal values from 3.0 to 4.8. That is by relaxation times and tunnelling, and without four-phonon scattering. It may be far off, and counts as no value. In our test in DFT, five real crystals with modes of up to 110i cm⁻¹ came out at 0.3 to 1.9 times their measured conductivities.", "In its harmonic spectrum, by frozen waves, a mode at Γ or on the zone's boundary is too soft, beside the calculation's noise, to be sure of its frequency or that it's real.", "The remaining notes are on the crystal's structure and ground state.", "Without a U, the gap in r²SCAN of a compound with moments on an open d shell can be several times too narrow."]}, "run_times": {"this_property": ["Drawing of randomly displaced supercells: 2 s on 4 vCPUs (Intel Xeon).", "r²SCAN single point, 74 runs (spin-polarised): from 13 s (66 atoms, 2×2×2 k-mesh) to 3.9 min (110 atoms, 6 k-points) on 16 vCPUs, summing to 79 min.", "PBEsol+U single point, 4 runs (22 atoms, spin-polarised): from 15 s (16 k-points, light settings) to 39 s (36 k-points) on 4 vCPUs (Intel Xeon), summing to 1.7 min.", "PBEsol+U single point (22 atoms, 128 k-points, spin-polarised): 28 s on 16 vCPUs (Intel Xeon).", "PBEsol+U search for the lowest filling of the orbitals, 2 runs (22 atoms, 8 k-points, spin-polarised, light settings): 14 to 86 s each on 4 vCPUs (Intel Xeon).", "PBEsol+U relaxation (22 atoms, 60 k-points, spin-polarised, 6 steps): 21 s on 16 vCPUs (AMD EPYC).", "PBEsol+U single point with band energies, 2 runs (22 atoms, 128 k-points, spin-polarised): 35 s (bands at 10 k-points) and 87 s (bands at 144 k-points) on 16 vCPUs (Intel Xeon).", "PBEsol+U DFPT permittivity and Born charges with their ground state (22 atoms, 72 k-points, further k-points of its own for the field's response, spin-polarised): 2.1 min on 16 vCPUs (Intel Xeon).", "phono3py, harmonic phonons, after a fit of force constants to given forces (22 atoms, 250 q-points): 3.4 min on 16 vCPUs (AMD EPYC).", "phono3py, phonon Boltzmann transport by relaxation times with three-phonon scattering, after a fit of force constants to given forces (22 atoms, 250 q-points): 3.9 min on 16 vCPUs (AMD EPYC).", "Together these used 24 vCPU-hours."]}}